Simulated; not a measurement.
{"formula": "RhP2", "space_group": "P2_1/c", "property": "point defect", "of": {"defect": "interstitial H"}, "method": {"name": "HSE06 supercell at one k-point, with the atoms held where r²SCAN left them after a search in PBEsol, and corrected for its size", "program": "VASP 6.6.1, with our DFT code for the band gap and the permittivities, our DFT code for the step to the valence-band top, and pydefect 0.10.1 for the correction", "known_error": "Hydrogen's levels were 0.09 eV from measured ones on average in eight semiconductors. Any check of this hybrid's levels against measurement, here or in the notes, used r²SCAN's step from the supercell's highest filled level to the valence-band top. None was repeated with the hybrid's own step, which is used here. That step is calculated in our DFT code, and is taken to be the same in VASP."}, "notes": ["Charges from +1 to −1 were calculated, in a supercell of 72 atoms whose images lie 10.9 Å apart. There, at one mean-value k-point, away from Γ, VASP relaxed 15 defect structures with PBEsol, and then, with r²SCAN, the best at each charge that the defect held. A relaxation stops, often at its first step in the second functional, once it is predicted to gain under 4 meV more in the first or 8 meV in the second, and that gain is counted. One that runs out of steps may have up to 50 meV left. The size correction (after Kumagai and Oba) uses a static permittivity of 24 to 27 by axis.", "Only its likeliest places were calculated, so a lower one may have been missed. Only the nearest neighbours are listed, so longer bonds may be left out."], "caution": "The crystal's structure or ground state is in some doubt; see the notes after the results.", "structure": {"cell": {"a": 5.766, "b": 5.81, "c": 5.858, "beta": 112.47}, "sites": [["Rh", "4e", 0.2278, 0.0016, 0.2105], ["P", "4e", 0.1656, 0.1226, 0.813], ["P", "4e", 0.3398, 0.6198, 0.1335]], "relaxed_in": "r²SCAN", "starting_structure": "a calculated one from the Materials Project"}, "values": {"host_band_gap_eV": 0.82, "stable_charges": [1, -1], "further_charges_may_be_stable": true, "transition_levels": [{"charges": "+1/-1", "above_valence_band_eV": 0.48, "below_conduction_band_eV": 0.34}]}, "ground_state": {"method": "r²SCAN", "program": "our DFT code", "energy_above_hull_meV_per_atom": 0, "magnetic_order": "none"}, "notes_on_the_results": {"notes": ["VASP then ran HSE06 on three of the defect's structures and on the perfect cell, with the atoms held. Those are the states that were stable in r²SCAN or might become so, and the hybrid hasn't tested any other charge. The valence-band top is the perfect cell's highest level, moved by HSE06's own step from its k-point to the true top, and the gap of 0.8 eV is HSE06's by our DFT code. The step from the perfect cell's highest filled level to the valence-band top is 0.25 eV, by two HSE06 runs in our DFT code on r²SCAN's structures: the perfect supercell at its one k-point, and the crystal's own cell on a k-mesh. Having only one k-point shifts that level, usually downwards through the exact exchange, and counting the step from it cancels that error.", "As the Fermi level rises through the gap, the defect's charge goes from +1 to −1. (+1/−1) lies 0.48 eV above the valence-band top and 0.34 eV below the conduction-band bottom. It takes more than one electron at once, but there the charge 0 lies 0.02 eV higher, so near that a negative U isn't shown.", "Counting from the valence-band top, the study from r²SCAN's energies, in the same gap, has (+1/−1) at 0.64 eV.", "At a charge of +1, it has 1 Rh at 1.64 Å and 2 P at 1.70 to 1.98 Å. At a charge of −1, it has 1 P at 1.45 Å and 1 Rh at 1.76 Å.", "The remaining notes are on the crystal's structure and ground state.", "In r²SCAN, a gap as narrow as this crystal's is often half the real one, or less."]}, "run_times": {"this_property": ["Our DFT code, r²SCAN single point (12 atoms, 48 k-points): 8 s on 4 vCPUs (AMD EPYC).", "Our DFT code, HSE06 single point with band energies (12 atoms, 90 k-points, bands at 7 k-points): 2.0 min on 16 vCPUs (AMD EPYC).", "Our DFT code, r²SCAN single point with band energies (12 atoms, 5×5×5 k-mesh, bands at 4 k-points): 10 s on 4 vCPUs (AMD EPYC).", "Our DFT code, r²SCAN DFPT Γ-point phonons, permittivity and Born charges with their ground state (12 atoms, 128 k-points, 520-point k-mesh for the density and further k-points of its own for the field's response): 2.2 min on 16 vCPUs (AMD EPYC).", "pydefect, finite-size charge corrections, 17 runs: 2 to 3 s each on 4 vCPUs (AMD EPYC), summing to 48 s.", "Our DFT code, HSE06 single point of the perfect supercell for the step to the valence-band top (72 atoms, 1 k-point): 36 s on 16 vCPUs (Intel Xeon).", "Our DFT code, HSE06 single point with band edges for the step to the valence-band top (12 atoms, 125 k-points): 69 s on 16 vCPUs (Intel Xeon).", "Its runs, timed or not, include those on the perfect crystal, and the semilocal search for the defect's structures."]}}